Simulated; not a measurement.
{"formula": "ScZr2Al", "space_group": "P4/mmm", "property": "plasma frequency and Fermi velocity", "method": {"name": "r²SCAN", "program": "The DFT code and BoltzTraP2 26.3.1", "known_error": "In our tests on 28 metals, its plasma frequencies missed the measured ones by 13% in the median and were mostly too high, most of all in the magnets Fe and FeSn, at 1.7 and 2.6 times the measured."}, "notes": ["BoltzTraP2 interpolated the bands from 1452 irreducible k-points. The sums over the Fermi surface are at 300 K, without spin–orbit coupling. The plasma frequency is Drude's, unscreened. All electrons are taken to have one mean free path λ, which isn't calculated. Correlations that make electrons heavier are left out."], "structure": {"cell": {"a": 4.377, "c": 4.381}, "sites": [["Sc", "1a", 0, 0, 0], ["Zr", "2e", 0, 0.5, 0.5], ["Al", "1c", 0.5, 0.5, 0]], "relaxed_in": "r²SCAN", "starting_structure": "a calculated one from the Alexandria database"}, "values": {"plasma_frequency_eV": 3.47, "rms_fermi_velocity_1e5_m_per_s": 3.08, "resistivity_times_mean_free_path_1e-16_ohm_m2": 14.2, "lowest_plasma_frequency_eV": 3.4, "highest_plasma_frequency_eV": 3.6, "resistivity_times_mean_free_path_along_best_axis_1e-16_ohm_m2": 14.1, "resistivity_times_mean_free_path_along_worst_axis_1e-16_ohm_m2": 14.4}, "ground_state": {"method": "r²SCAN", "program": "dft", "energy_above_hull_meV_per_atom": 32, "magnetic_order": "none"}, "notes_on_the_results": {"notes": ["The plasma frequency is 3.40 eV in the ab plane and 3.60 along c, with a root mean square of 3.47. On their own k-mesh, these sums have 1.02 states per eV and atom at the Fermi level.", "The resistivity times λ is 14.1 × 10⁻¹⁶ Ω m² in the ab plane and 14.4 along c, with a harmonic mean of 14.2."]}, "run_times": {"this_property": ["r²SCAN single point with band energies, 6 runs (4 atoms, 588 k-points): from 7 s (bands at 100 k-points) to 13 s (bands at 320 k-points) on 4 vCPUs (AMD EPYC), summing to 62 s.", "r²SCAN single point with band energies (4 atoms, 588 k-points, bands at 1,452 k-points): 9 s on 16 vCPUs (AMD EPYC).", "BoltzTraP2, band interpolation and Boltzmann transport, 4 runs (4 atoms, 4 bands): from 3 s (231 irreducible k-points) to 14 s (1,452 irreducible k-points) on 4 vCPUs (AMD EPYC), summing to 26 s.", "Together these used 8.3 vCPU-minutes."]}}